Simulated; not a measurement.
{"formula": "AgHg2GaS4", "space_group": "I-42m", "property": "shifts of the vibrations at Γ with pressure", "method": {"name": "harmonic modes at Γ, from force constants by perturbation theory in r²SCAN, in cells with 2% less and more volume, with the shape and atoms relaxed", "program": "The DFT code, with our own scripts for the modes and their slopes", "known_error": "In our tests on 14 insulators without moments, half of 62 measured slopes, all under 10 cm⁻¹ per GPa, were met within 0.4, and nine in ten within 1.1."}, "notes": ["A Grüneisen parameter is −d ln ν/d ln V, and a slope is that times the frequency over the bulk modulus, both at zero pressure and 0 K.", "Under 50 cm⁻¹ neither a Grüneisen parameter nor a slope counts as a value, since a small error in the forces can change them much.", "In our tests, two codes' Grüneisen parameters differed by up to 0.15 for lines above 170 cm⁻¹, and mostly by up to 0.4 for those from 90 to 150, and none under 90 was compared. For a line near 90 cm⁻¹ that pressure softens fast, they were −5.9 and −4.4.", "Polar modes are taken at their transverse frequencies.", "The values leave out spin–orbit coupling.", "The remaining notes are on the crystal's structure and ground state.", "r²SCAN puts Cu's and Ag's filled d levels too high, so such a compound's gap is typically 0.6 to 1.1 eV too narrow, and can close."], "values": {"highest_mode_slope_cm-1_per_GPa": 8.3, "highest_mode_gruneisen_parameter": 1.56, "least_gruneisen_parameter_of_modes_from_50_cm-1": 0.5, "modes": [{"frequency_cm-1": 24, "symmetry": "E", "allowed_in": "Raman and infrared", "gruneisen_parameter": null, "slope_cm-1_per_GPa": null, "kinetic_energy_and_motion": "Ag 46%, Hg 39%"}, {"frequency_cm-1": 27, "symmetry": "B1", "allowed_in": "Raman", "gruneisen_parameter": null, "slope_cm-1_per_GPa": null, "kinetic_energy_and_motion": "Hg 96%"}, {"frequency_cm-1": 52, "symmetry": "E", "allowed_in": "Raman and infrared", "gruneisen_parameter": 0.5, "slope_cm-1_per_GPa": 0.4, "kinetic_energy_and_motion": "Hg 77%"}, {"frequency_cm-1": 56, "symmetry": "B2", "allowed_in": "Raman and infrared", "gruneisen_parameter": 0.7, "slope_cm-1_per_GPa": 0.6, "kinetic_energy_and_motion": "Ag 78%"}, {"frequency_cm-1": 117, "symmetry": "E", "allowed_in": "Raman and infrared", "gruneisen_parameter": 2.4, "slope_cm-1_per_GPa": 4.4, "kinetic_energy_and_motion": "Ag 34%, Ga 27%, S 21%"}, {"frequency_cm-1": 134, "symmetry": "B2", "allowed_in": "Raman and infrared", "gruneisen_parameter": 1.3, "slope_cm-1_per_GPa": 2.8, "kinetic_energy_and_motion": "Ga 36%, Hg 35%, S 27%"}, {"frequency_cm-1": 197, "symmetry": "B2", "allowed_in": "Raman and infrared", "gruneisen_parameter": 1.33, "slope_cm-1_per_GPa": 4.2, "kinetic_energy_and_motion": "S 73%, Ga 21%"}, {"frequency_cm-1": 228, "symmetry": "E", "allowed_in": "Raman and infrared", "gruneisen_parameter": 1.36, "slope_cm-1_per_GPa": 4.9, "kinetic_energy_and_motion": "S 73%, Ga 22%"}, {"frequency_cm-1": 236, "symmetry": "E", "allowed_in": "Raman and infrared", "gruneisen_parameter": 1.91, "slope_cm-1_per_GPa": 7.2, "kinetic_energy_and_motion": "S 91%"}, {"frequency_cm-1": 247, "symmetry": "A1", "allowed_in": "Raman", "gruneisen_parameter": 1.57, "slope_cm-1_per_GPa": 6.2, "kinetic_energy_and_motion": "S 100%"}, {"frequency_cm-1": 263, "symmetry": "A2", "allowed_in": "neither Raman nor infrared", "gruneisen_parameter": 1.53, "slope_cm-1_per_GPa": 6.4, "kinetic_energy_and_motion": "S 100%"}, {"frequency_cm-1": 290, "symmetry": "B1", "allowed_in": "Raman", "gruneisen_parameter": 1.44, "slope_cm-1_per_GPa": 6.6, "kinetic_energy_and_motion": "S 96%"}, {"frequency_cm-1": 321, "symmetry": "B2", "allowed_in": "Raman and infrared", "gruneisen_parameter": 1.51, "slope_cm-1_per_GPa": 7.7, "kinetic_energy_and_motion": "S 78%, Ga 22%; stretches Ga–S"}, {"frequency_cm-1": 330, "symmetry": "A1", "allowed_in": "Raman", "gruneisen_parameter": 1.25, "slope_cm-1_per_GPa": 6.6, "kinetic_energy_and_motion": "S 100%; stretches Ga–S"}, {"frequency_cm-1": 332, "symmetry": "E", "allowed_in": "Raman and infrared", "gruneisen_parameter": 1.56, "slope_cm-1_per_GPa": 8.3, "kinetic_energy_and_motion": "S 77%, Ga 22%; stretches Ga–S"}], "bulk_modulus_GPa": 63, "percent_change_of_axes_for_1_percent_of_volume": {"a": 0.3, "c": 0.41}}, "structure": {"cell": {"a": 5.841, "c": 11.124}, "sites": [["Ag", "2a", 0, 0, 0], ["Hg", "4d", 0, 0.5, 0.25], ["Ga", "2b", 0, 0, 0.5], ["S", "8i", 0.2304, 0.2304, 0.3856]], "relaxed_in": "r²SCAN", "starting_structure": "a calculated one, made by putting other elements into a structure from the Materials Project or the Crystallography Open Database and relaxing it with the learned potential PET-OMat"}, "ground_state": {"method": "r²SCAN", "program": "dft", "energy_above_hull_meV_per_atom": 18, "magnetic_order": "none"}, "notes_on_the_results": {"notes": ["A separate calculation of its harmonic spectrum, by frozen waves, found no imaginary mode at its own wavevectors."]}, "run_times": {"this_property": ["r²SCAN relaxation in a fixed cell, 7 runs (8 atoms, 200 k-points): from 18 s (1 step) to 40 s (2 steps) on 4 vCPUs (Intel Xeon), summing to 3.3 min.", "r²SCAN DFPT Γ-point phonons with their ground state, 4 runs (8 atoms): from 37 s (200 k-points) to 2.7 min (800 k-points) on 16 vCPUs, summing to 6.6 min.", "Together these used 2.0 vCPU-hours."]}}